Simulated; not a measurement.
{"formula": "ZrTiC", "space_group": "Pmmn", "property": "Bader charges", "method": {"name": "r²SCAN, with Bader's analysis of the density", "program": "our DFT code", "known_error": "In our tests on over 100 crystals, our DFT code's and VASP's mean charges of an element differed by 0.01 e in the median, and by about 0.3 e at most, in perchlorates, where our DFT code's match a calculation with all the electrons."}, "notes": ["A Bader charge is not an oxidation state: in a salt it's usually smaller, and in an alloy it also counts how the atoms share the space.", "Our own script averages the atoms' charges, and gives any maximum of the density on a bond between two like atoms of a non-metal or metalloid to those atoms.", "Electrons between the atoms, as in an electride, count as an atom's unless the density has a maximum there."], "caution": "The crystal's structure or ground state is in some doubt; see the notes after the results.", "values": {"mean_charges_e": {"Zr": 0.78, "Ti": 1.44, "C": -2.22}, "mean_basin_volumes_Å3": {"Zr": 20.8, "Ti": 10.7, "C": 14.5}}, "structure": {"origin_choice": 2, "cell": {"a": 3.227, "b": 4.257, "c": 6.69}, "sites": [["Zr", "2a", 0.25, 0.25, 0.145], ["Ti", "2a", 0.25, 0.25, 0.5936], ["C", "2b", 0.25, 0.75, 0.6199]], "relaxed_in": "r²SCAN", "starting_structure": "a calculated one from the Alexandria database"}, "ground_state": {"method": "r²SCAN", "program": "our DFT code", "energy_above_hull_meV_per_atom": 58, "magnetic_order": "ferromagnetic", "kind_of_order_is_decided_in_this_method": false}, "notes_on_the_results": {"notes": ["The remaining notes are on the crystal's structure and ground state.", "The magnetic order is undecided, since a rougher run with opposed spins, which are slight within the atomic spheres, ended near or below parallel spins and wasn't followed up. DFT often gives a metal weak moments that the real one lacks, so this one's may not be real."]}, "run_times": {"this_property": ["Our DFT code, r²SCAN single point with Bader charges (6 atoms, 972 k-points, spin-polarised): 58 s on 4 vCPUs (AMD EPYC)."]}}